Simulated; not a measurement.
{"property": "how strain changes a point defect's energies", "host": "rock-salt TaC", "formula": "TaC", "defect": "F on a site of C", "symbol": "F_C", "method": "Plane-wave PAW DFT, in a supercell of 128 sites with 6×6×6 k-points, Methfessel–Paxton smearing of 0.2 eV and the defect's own symmetry, at 0 K and without vibrations, dispersion or spin–orbit coupling. It started on that site and was rattled and relaxed, and no other site was searched. PBEsol relaxed the atoms to 0.005 eV/Å without strain, and to 0.01 at each strain of the series. r²SCAN and RPBE each moved the atoms again, without strain. Each method has its own lattice and elastic constants, and its cutoff's middle is 510 eV in PBEsol, 570 eV in r²SCAN and 510 eV in RPBE. Each relaxed cell was searched for lower electronic states of that symmetry. A strained one starts from the unstrained structure and magnetic order, so another form may come lower under strain. Dipoles come from the stress less the perfect supercell's, averaged over the defect's own symmetry.", "known_error": "On about 4×4×4 k-points the main method (PBEsol, or RPBE in Fe, Co and Ni) missed 63 measured volumes of solutes and vacancies in elemental metals by just over 25% of their mean size on average, with every clear sign right, which narrowly fails a mark that was set beforehand. It was worst in iron and for both vacancies that were checked, whose contractions came out about twice the measured ones. No compound was checked. The series' departures from straight lines depend on the k-mesh, and are unsure.", "definitions": "Strain and stress are positive in tension. The conventional cell's a lies along x and its b in the plane of x and y, and tensors are listed as xx, yy, zz, yz, xz and xy. The elastic dipole is minus the formation energy's slope in the strain, with the atoms' chemical potentials fixed. The relaxation volume is that energy's slope in the pressure, where 1 Å³ is 6.24 meV/GPa. It's the crystal's change of volume at a fixed number of sites. An atom's listed neighbours are only its nearest, and may leave out bonds that are over about a tenth longer. Under biaxial strain the crystal is a film on the named plane with a free face, and under uniaxial stress a bar along the named direction with free sides, both by linear elasticity.", "notes": [], "host_crystal": {"space_group": "Fm-3m", "a_b_c_Å": {"PBEsol": [4.439, 4.439, 4.439], "r²SCAN": [4.462, 4.462, 4.462], "RPBE": [4.495, 4.495, 4.495]}, "volume_per_atom_Å3": {"PBEsol": 10.93, "r²SCAN": 11.1, "RPBE": 11.35}, "bulk_modulus_GPa": {"PBEsol": 342, "r²SCAN": 336, "RPBE": 310}, "elastic_constants_in_PBEsol_GPa": {"C11": 774, "C12": 125, "C44": 185}}, "structure_in_PBEsol": {"point_group_within_0.04_Å": "m-3m", "in_words": "One F has 6 Ta at 2.42 Å, and lies on a site of C, which in the perfect crystal has 6 neighbours at a mean 2.22 Å.", "nearest_atoms_Å": ["F 0.00 0.00 0.00", "Ta -2.42 0.00 0.00", "Ta 0.00 0.00 -2.42", "Ta 0.00 2.42 0.00", "Ta 0.00 -2.42 0.00", "Ta 0.00 0.00 2.42", "Ta 2.42 0.00 0.00"]}, "Bader_charges_and_volumes_in_PBEsol": "F -0.91 e and 9.7 Å³; the perfect host's C -1.86 e and 10.9 Å³; the perfect host's Ta +1.86 e and 10.9 Å³", "elastic_dipole_eV": {"PBEsol": [10.5, 10.5, 10.5, 0.0, 0.0, 0.0], "r²SCAN": [11.2, 11.2, 11.2, 0.0, 0.0, 0.0], "RPBE": [11.6, 11.6, 11.6, 0.0, 0.0, 0.0]}, "relaxation_volume_Å3": {"PBEsol": 4.9, "r²SCAN": 5.3, "RPBE": 6.0}, "slopes_of_the_formation_energy": {"meV_per_%_of_biaxial_strain": {"(0 0 1)": {"PBEsol": -176, "r²SCAN": -184, "RPBE": -191}}, "meV_per_%_of_strain_under_uniaxial_stress": {"[1 0 0]": {"PBEsol": -76, "r²SCAN": -78, "RPBE": -81}}}, "agreement_of_the_methods": "Each of the defect's volumes and slopes has 3 methods. Of the 3 that aren't close to zero, they agree on every sign, and their range is a median 8% of the largest size.", "series_in_PBEsol": {"hydrostatic_pressure": {"volume_change_%": [-1.5, 0.0, 1.5], "pressure_GPa": [5.29, 0.0, -4.95], "defect": {"change_in_formation_energy_meV": [155, 0, -160], "mean_distance_from_F_to_its_6_nearest_Ta_Å": [2.403, 2.421, 2.439]}}, "biaxial_strain_on_(0 0 1)": {"strain_%": [-2.0, -1.0, 0.0, 1.0, 2.0], "stress_GPa": [-19.4, -9.12, 0.0, 8.07, 15.19], "volume_change_per_unit_strain": 1.68, "defect": {"change_in_formation_energy_meV": [314, 168, 0, -183, -381], "mean_distance_from_F_to_its_6_nearest_Ta_Å": [2.383, 2.402, 2.421, 2.442, 2.463]}}, "uniaxial_stress_along_[1 0 0]": {"strain_%": [-1.0, 0.0, 1.0], "stress_GPa": [-7.79, 0.0, 7.01], "volume_change_per_unit_strain": 0.72, "defect": {"change_in_formation_energy_meV": [73, 0, -80], "mean_distance_from_F_to_its_6_nearest_Ta_Å": [2.413, 2.421, 2.43]}}}, "run_times": ["PBEsol relaxation, in the DFT code (128 atoms): 88 s on 32 vCPUs (Intel Xeon).", "PBEsol relaxation and search for lower states of the perfect supercell, in the DFT code (128 atoms): 226 s on 32 vCPUs (Intel Xeon).", "PBEsol relaxation and search for lower states, in the DFT code (128 atoms): 606 s on 32 vCPUs (Intel Xeon).", "PBEsol relaxations and searches for lower states under strain of the perfect supercell, in the DFT code, 3 runs (128 atoms): 459 to 2,389 s each on 32 vCPUs (AMD EPYC, Intel Xeon).", "PBEsol relaxations and searches for lower states under strain, in the DFT code, 3 runs (128 atoms): 1,288 to 4,203 s each on 32 vCPUs (AMD EPYC, Intel Xeon).", "r²SCAN relaxation and search for lower states of the perfect supercell, in the DFT code (128 atoms): 641 s on 32 vCPUs (Intel Xeon).", "r²SCAN relaxation and search for lower states, in the DFT code (128 atoms): 2,287 s on 32 vCPUs (AMD EPYC).", "RPBE relaxation and search for lower states of the perfect supercell, in the DFT code (128 atoms): 214 s on 32 vCPUs (Intel Xeon).", "RPBE relaxation and search for lower states, in the DFT code (128 atoms): 582 s on 32 vCPUs (AMD EPYC)."]}